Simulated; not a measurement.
{"material": "amorphous Ge₄₉In₁₄Se₃₇", "family": "infrared chalcogenide glasses", "design": {"base": "Ge", "second": "Se", "second_percent": 37, "third": "In", "third_percent": 14, "fourth": null, "fourth_percent": 0}, "nominal_atomic_percent": {"Ge": 49.0, "In": 14.0, "Se": 37.0}, "method": "One cell of this glass, which learned potentials quenched from the melt and DFT then relaxed. One cell's values scatter about the glass's. The melts were cooled under a load, which was chosen to bring six trial glasses near their measured densities. So fast a quench leaves more disorder than a real glass has, and the composition may really crystallise or unmix. The cells were relaxed in r²SCAN+rVV10 at one k-point, without spin, first by VASP and then more tightly by our DFT code, which moved this cell's atoms by up to 0.11 Å. The density, the neighbours, the spectrum and HSE06's levels are our DFT code's, of the cells as it left them. The moduli, the formation energy and any dielectric constant are VASP's, of the cells as VASP had left them. A cell counts as relaxed if no force is over 0.15 eV/Å. A learned potential proposes how the ions follow a strain or a field, and directions in which it slides are pinned. That can leave one cell's modulus a fifth too high. The moduli are Voigt's averages, an upper bound. Neighbours are counted within 0.4 Å of the sum of their covalent radii but not across four-membered rings, and their means are over the atoms. The mean bond length averages each kind of bond's median. The formation energy is from the elements' crystals and molecules, whose runs had their own cutoff and k-meshes, with no correction. The electrons' responses are plain r²SCAN's. The spectrum is our DFT code's, of independent electrons on a 2×2×2 mesh, with the empty bands raised by HSE06's shift. Tauc's line is fitted where α is 100,000 to 400,000 per cm. The index is at 1550 nm, from that spectrum alone. The index leaves out the defects' absorption, below the Tauc gap or under 0.25 eV in r²SCAN. A nearly gapless cell's index can be a fifth from the others'. In plain r²SCAN this cell's gap is 0.58 eV at Γ, but 0.25 eV on the spectrum's mesh, so a gap at Γ overstates its band gap.", "check_against_measurements": {"summary": "Against measurements on chalcogenide films and glasses, this method's mean error, and its root-mean-square error in a change, were: density 3% low and 4% (32 cases, and 1 with no value); Young's modulus 14% low and 20% (32 cases); index 7% high and 11% (18 cases); dielectric constant κ 4% high and 24% (8 cases, and 2 with no value); Tauc gap 22% low and 29% (27 cases). Over amorphous materials of all sorts, they were 1% high and 2% for 50 bond lengths, and 1% high and 13% for 53 coordination numbers. Between like materials the Tauc gap did no better than predicting no change. There were too few cases to judge dielectric constant κ. No formation energy or thermal conductivity was compared. The check didn't have our DFT code's relaxation, spectra and levels, so the errors with those are untested.", "properties": {"density": {"bar": "met", "least_change_taken_as_resolved": "10%"}, "Young's modulus": {"bar": "missed, with an error in a change of 20%, against a bar of 13% and 44% for predicting no change", "least_change_taken_as_resolved": "22%"}, "refractive index": {"bar": "missed, with an error in a change of 11%, against a bar of 3.5% and 22% for predicting no change", "least_change_taken_as_resolved": "13%"}, "mean bond length": {"bar": "missed, with an error in a change of 2.7% among films, against a bar of 2% and 22% for predicting no change", "least_change_taken_as_resolved": "4%"}, "mean coordination number": {"bar": "missed, with an error in a change of 13% (15% among films), against a bar of 10% and 69% for predicting no change", "least_change_taken_as_resolved": "17%"}}, "failed": {"Tauc gap, between like materials": "an error in a change of 29%, against a bar of 9% and 24% for predicting no change"}}, "atoms_in_the_cell": {"Ge": 49, "In": 14, "Se": 37}, "density_g_per_cm3": 5.246, "youngs_modulus_gpa": null, "mean_coordination": 3.44, "mean_bond_length_angstrom": 2.548, "formation_energy_ev_per_atom": -0.14, "refractive_index": 4.309, "tauc_gap_ev": 0.419, "bulk_modulus_gpa": null, "shear_modulus_gpa": null, "hse06_gap_between_levels_at_gamma_ev": 0.805, "failures": ["It gave no response to a field. As VASP had left it, its gap in r²SCAN is under 0.25 eV on the spectrum's finer mesh, which is too narrow for a finite field, and its response is left out."], "structure_from_the_learned_potential": {"cubic_cell_side_angstrom": 13.758, "positions_angstrom": {"Ge": [[6.813, 6.14, 9.773], [4.715, 12.862, 8.881], [0.529, 6.624, 3.849], [13.031, 10.444, 4.267], [13.151, 10.523, 12.09], [13.685, 4.87, 7.206], [12.457, 8.017, 4.705], [2.292, 8.872, 9.068], [12.826, 7.194, 7.033], [7.409, 9.596, 0.79], [6.679, 2.307, 4.791], [2.436, 6.669, 10.049], [1.362, 9.848, 5.398], [6.168, 5.014, 7.623], [1.719, 2.455, 1.306], [4.386, 7.501, 5.685], [4.557, 12.081, 0.631], [6.086, 10.819, 12.914], [12.942, 12.071, 6.263], [11.879, 3.664, 8.452], [6.215, 8.471, 9.194], [4.188, 1.499, 8.111], [3.776, 13.725, 12.74], [0.364, 9.16, 7.643], [12.297, 1.266, 7.783], [3.154, 3.695, 5.049], [0.841, 1.777, 10.998], [2.928, 11.676, 5.777], [5.186, 9.235, 11.351], [2.69, 2.844, 9.641], [0.026, 12.656, 13.428], [4.986, 3.469, 3.347], [6.413, 2.569, 7.297], [3.989, 3.702, 11.548], [7.02, 4.76, 2.418], [4.64, 5.947, 10.868], [5.088, 11.263, 6.931], [2.896, 10.049, 11.071], [7.933, 7.127, 2.819], [12.999, 3.652, 1.388], [1.536, 0.777, 13.178], [8.653, 1.988, 8.288], [2.036, 4.915, 8.451], [11.537, 6.791, 0.772], [3.825, 5.322, 6.788], [4.292, 9.054, 7.681], [7.467, 12.665, 11.959], [3.331, 13.148, 3.787], [0.754, 4.427, 4.92]], "In": [[6.54, 13.263, 1.944], [5.554, 2.098, 12.954], [9.626, 5.872, 5.999], [9.306, 12.899, 5.304], [11.146, 0.942, 11.511], [8.528, 5.569, 11.996], [0.366, 11.668, 2.091], [9.856, 9.63, 7.692], [1.033, 6.712, 12.247], [10.424, 11.819, 0.205], [3.826, 5.956, 1.538], [6.497, 9.654, 5.074], [12.751, 0.849, 4.956], [11.127, 4.912, 10.8]], "Se": [[7.772, 0.714, 13.578], [9.1, 2.424, 10.596], [6.603, 0.1, 10.045], [6.85, 4.356, 0.034], [12.273, 10.689, 8.285], [10.726, 0.127, 3.481], [12.847, 3.162, 11.968], [4.414, 1.818, 1.71], [12.598, 3.407, 3.956], [12.232, 7.077, 12.003], [1.559, 9.481, 12.976], [5.9, 8.661, 2.408], [7.889, 10.186, 9.232], [7.133, 6.357, 5.785], [10.78, 6.628, 3.8], [2.909, 1.52, 6.06], [10.753, 4.373, 0.766], [10.134, 3.402, 6.767], [8.764, 7.622, 0.41], [10.652, 7.128, 8.13], [1.054, 0.314, 3.3], [8.526, 3.199, 3.509], [8.617, 11.299, 2.012], [4.987, 7.343, 12.812], [0.403, 6.071, 1.505], [10.037, 13.756, 7.821], [9.75, 12.144, 11.411], [2.982, 12.491, 10.706], [11.794, 0.285, 0.26], [3.12, 11.045, 2.245], [9.344, 10.242, 5.225], [2.372, 4.36, 13.241], [1.356, 12.43, 7.409], [6.756, 13.602, 4.614], [13.136, 0.089, 9.85], [12.026, 9.845, 0.424], [2.493, 8.018, 4.076]]}}, "structure_relaxed_by_dft": {"cubic_cell_side_angstrom": 13.681, "positions_angstrom": {"Ge": [[6.799, 6.076, 9.724], [4.733, 12.78, 8.862], [0.494, 6.676, 3.802], [12.889, 10.605, 4.433], [12.891, 10.566, 12.196], [13.576, 4.758, 7.107], [12.352, 8.094, 4.676], [2.39, 8.833, 9.0], [12.733, 7.103, 6.947], [7.352, 9.453, 0.706], [6.619, 2.385, 4.738], [2.421, 6.614, 9.966], [1.326, 9.864, 5.492], [6.103, 4.965, 7.617], [1.79, 2.423, 1.455], [4.46, 7.556, 5.692], [4.545, 11.92, 0.69], [6.092, 10.749, 12.807], [12.798, 12.007, 6.633], [11.943, 3.304, 8.372], [6.222, 8.429, 9.246], [4.249, 1.464, 8.016], [3.755, 13.563, 12.762], [0.399, 8.989, 7.667], [12.263, 0.679, 7.397], [3.178, 3.771, 4.979], [0.872, 1.719, 10.946], [2.929, 11.666, 5.825], [5.073, 9.15, 11.337], [2.698, 2.78, 9.508], [0.033, 12.703, 13.428], [4.997, 3.701, 3.236], [6.417, 2.554, 7.276], [4.026, 3.62, 11.392], [7.148, 4.739, 2.313], [4.605, 5.887, 10.781], [5.22, 11.297, 6.858], [2.831, 10.064, 11.024], [7.914, 7.12, 2.76], [13.02, 3.743, 1.186], [1.592, 0.875, 13.172], [8.655, 2.0, 8.174], [2.001, 4.882, 8.341], [11.487, 6.864, 0.66], [3.819, 5.374, 6.741], [4.435, 9.1, 7.66], [7.496, 12.607, 11.943], [3.377, 13.037, 3.771], [0.733, 4.425, 4.823]], "In": [[6.418, 13.219, 1.996], [5.521, 1.986, 12.845], [9.562, 5.758, 5.929], [9.102, 12.681, 5.227], [11.173, 0.98, 11.45], [8.594, 5.449, 11.9], [0.374, 11.633, 2.158], [9.808, 9.637, 7.827], [0.963, 6.842, 12.121], [10.36, 12.033, 0.682], [3.538, 5.508, 1.337], [5.979, 9.783, 4.457], [12.561, 0.891, 4.662], [11.073, 4.984, 10.39]], "Se": [[7.763, 0.687, 13.613], [9.131, 2.412, 10.484], [6.538, 0.177, 10.116], [6.781, 4.346, 13.637], [12.319, 10.441, 8.574], [10.504, 13.57, 3.301], [12.84, 3.22, 11.726], [4.427, 1.884, 1.752], [12.522, 3.457, 3.741], [12.071, 7.124, 11.828], [1.475, 9.531, 12.929], [5.722, 8.32, 2.03], [7.972, 10.027, 9.584], [7.053, 6.101, 5.696], [10.721, 6.616, 3.759], [3.026, 1.546, 5.907], [10.733, 4.447, 0.651], [10.138, 3.274, 6.634], [8.795, 7.532, 0.336], [10.542, 7.067, 8.031], [1.165, 0.445, 3.254], [8.526, 3.075, 3.405], [8.352, 11.114, 2.132], [4.792, 7.24, 12.767], [0.557, 6.141, 1.426], [9.786, 13.576, 7.68], [9.797, 12.09, 11.621], [2.906, 12.49, 10.696], [11.805, 0.526, 0.339], [3.136, 10.85, 2.314], [9.123, 10.082, 5.405], [2.256, 4.265, 12.921], [1.388, 12.542, 7.458], [6.607, 13.584, 4.604], [13.157, 13.578, 10.139], [11.933, 9.955, 0.752], [2.449, 8.086, 4.195]]}}, "structure_as_vasp_had_left_it": {"cubic_cell_side_angstrom": 13.694, "positions_angstrom": {"Ge": [[6.812, 6.083, 9.737], [4.754, 12.797, 8.869], [0.495, 6.688, 3.777], [12.884, 10.622, 4.439], [12.844, 10.599, 12.215], [13.591, 4.753, 7.087], [12.36, 8.099, 4.663], [2.388, 8.818, 9.011], [12.744, 7.101, 6.937], [7.342, 9.448, 0.722], [6.635, 2.388, 4.749], [2.404, 6.601, 10.0], [1.319, 9.875, 5.495], [6.104, 4.975, 7.627], [1.818, 2.461, 1.399], [4.471, 7.562, 5.697], [4.532, 11.915, 0.681], [6.102, 10.752, 12.825], [12.805, 12.019, 6.657], [11.956, 3.309, 8.368], [6.235, 8.44, 9.266], [4.257, 1.463, 8.011], [3.757, 13.564, 12.762], [0.4, 8.985, 7.669], [12.269, 0.672, 7.469], [3.179, 3.776, 4.975], [0.88, 1.725, 10.944], [2.929, 11.675, 5.833], [5.066, 9.165, 11.347], [2.707, 2.778, 9.505], [0.011, 12.731, 13.438], [5.014, 3.695, 3.246], [6.426, 2.563, 7.285], [4.05, 3.606, 11.392], [7.161, 4.74, 2.315], [4.608, 5.884, 10.787], [5.222, 11.302, 6.87], [2.818, 10.08, 11.023], [7.923, 7.122, 2.782], [13.032, 3.738, 1.133], [1.594, 0.871, 13.166], [8.663, 2.001, 8.183], [1.991, 4.882, 8.348], [11.497, 6.898, 0.646], [3.815, 5.381, 6.748], [4.445, 9.1, 7.675], [7.518, 12.612, 11.971], [3.385, 13.035, 3.77], [0.731, 4.424, 4.793]], "In": [[6.381, 13.232, 2.013], [5.55, 1.965, 12.837], [9.57, 5.749, 5.916], [9.11, 12.684, 5.237], [11.172, 0.996, 11.473], [8.614, 5.458, 11.926], [0.38, 11.65, 2.158], [9.833, 9.647, 7.862], [0.945, 6.894, 12.173], [10.36, 12.099, 0.776], [3.586, 5.544, 1.333], [6.015, 9.806, 4.456], [12.623, 0.853, 4.697], [11.069, 5.011, 10.378]], "Se": [[7.784, 0.67, 13.652], [9.129, 2.438, 10.492], [6.554, 0.177, 10.143], [6.785, 4.346, 13.654], [12.351, 10.435, 8.613], [10.516, 13.59, 3.302], [12.867, 3.242, 11.707], [4.438, 1.892, 1.743], [12.551, 3.422, 3.716], [12.052, 7.17, 11.825], [1.45, 9.588, 12.934], [5.713, 8.299, 2.036], [7.984, 10.04, 9.622], [7.044, 6.105, 5.693], [10.741, 6.605, 3.736], [3.032, 1.543, 5.899], [10.744, 4.47, 0.629], [10.149, 3.255, 6.627], [8.802, 7.537, 0.354], [10.555, 7.061, 8.032], [1.196, 0.442, 3.238], [8.542, 3.074, 3.41], [8.313, 11.107, 2.169], [4.789, 7.245, 12.774], [0.575, 6.148, 1.39], [9.784, 13.578, 7.713], [9.827, 12.114, 11.674], [2.909, 12.506, 10.683], [11.83, 0.577, 0.35], [3.134, 10.837, 2.31], [9.137, 10.076, 5.426], [2.294, 4.243, 12.941], [1.389, 12.559, 7.469], [6.609, 13.602, 4.633], [13.161, 13.601, 10.138], [11.926, 9.99, 0.778], [2.451, 8.096, 4.199]]}}, "electronic_dielectric_constant": null, "notes_on_the_results": {"why_null": "Values of youngs_modulus_gpa, bulk_modulus_gpa and shear_modulus_gpa that aren't known to be sound are left out."}, "run_times": ["melt and quench on a learned NEP in LAMMPS, and an anneal on PET-MAD-S 1.6, 6 runs (100 atoms): 802 to 898 s each on 4 vCPUs (Intel Xeon).", "r²SCAN+rVV10 relaxation in our DFT code, 6 runs (100 atoms): 88 to 205 s each on 8 vCPUs (AMD EPYC, Intel Xeon).", "r²SCAN optical spectrum and HSE06 levels in our DFT code, 6 runs (100 atoms): 96 to 187 s each on 16 vCPUs (AMD EPYC)."]}